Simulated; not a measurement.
{"formula": "Ca2Fe2O5", "space_group": "Pnma", "property": "pair of antisites", "of": {"defect": "Ca and Fe on each other's sites", "charge": 0}, "method": {"name": "r²SCAN+U (U = 2.5 eV on Fe) supercell, relaxed in a fixed cell", "program": "dft", "known_error": "It wasn't checked against measurement; in our tests larger cells changed it by up to 0.52 eV, and may change it by more where the two atoms aren't neighbours or leave their sites."}, "notes": ["Two nearby atoms of unlike elements, from among Ca and Fe, were exchanged in an antiferromagnetic supercell of 144 atoms that repeats every 11.2 Å, and all atoms were relaxed in the fixed cell.", "Only the neutral defect was calculated, though in a crystal with a gap a charged one may cost less.", "An element's sites are numbered in the order in which the structure lists them.", "The remaining notes are on the crystal's structure and ground state.", "In our tests on oxides, the gap in r²SCAN with a U missed measured ones by 0.5 eV on average, and was about as often too wide as too narrow.", "r²SCAN+U can choose the wrong magnetic order, or give one to a crystal that really has none."], "caution": "Some of these results are doubtful; see the notes after them.", "structure": {"cell": {"a": 5.449, "b": 14.69, "c": 5.594}, "sites": [["Ca", "8d", 0.0282, 0.1083, 0.4785], ["Fe", "4a", 0, 0, 0], ["Fe", "4c", 0.054, 0.25, 0.9361], ["O", "4c", 0.4002, 0.25, 0.8723], ["O", "8d", 0.0299, 0.6406, 0.9229], ["O", "8d", 0.2285, 0.5179, 0.2714]], "relaxed_in": "r²SCAN+U (U = 2.5 eV on Fe)", "starting_structure": "a measured one from the Crystallography Open Database"}, "values": {"energy_to_exchange_two_nearby_atoms_eV": 2.31}, "ground_state": {"method": "r²SCAN+U", "program": "dft", "energy_above_hull_meV_per_atom": 0, "magnetic_order": "antiferromagnetic"}, "notes_on_the_results": {"notes": ["The cheapest pair is Ca–Fe2 (3.68 Å), whose exchange takes 2.31 eV.", "The mean distance to the atoms that were nearest to each site goes from 2.41 to 2.12 Å with Fe on Ca's site (6 O, which end at 1.91 to 2.37 Å) and from 1.88 to 2.18 Å with Ca on Fe2's site (4 O). The distances that shorten by 0.4 Å or more, to under 3.6 Å, are 1 Fe–O from 2.32 to 1.91 Å, 1 Fe–O from 2.47 to 2.06 Å, 1 Ca–O from 3.89 to 3.46 Å, 1 Fe–O from 3.89 to 3.48 Å, 1 Fe–O from 4.05 to 3.50 Å, 2 O–O from 3.51 to 3.01 Å and 3 more, which may include new bonds.", "The exchanged atoms' moments: Fe −3.9 μB, against −3.7 on its own site. Each is counted in a sphere whose size follows the atom's shortest bond, so part of a change can come from that. The crystal's gap in r²SCAN+U is 2.21 eV, and the swap leaves 2.0 empty states in it, about 1.7 eV above the valence band. Further empty levels lie down to about 0.3 eV under the conduction band.", "With a U, electrons can settle in several states. Those beside the swap weren't fully searched, and no start moved an electron between atoms, so a lower state may have been missed.", "A learned potential (PET-OMat) gave DFT its first guesses, and found no other low minimum by pushing the atoms around this pair, leaving aside any in which it goes back. Also relaxed: Ca–Fe2 (3.35 Å), 0.02 eV higher; Ca–Fe2 (3.57 Å), 0.21 eV higher; Ca–Fe1 (3.33 Å), 0.24 eV higher; Ca–Fe2 (3.30 Å), 0.30 eV higher; Ca–Fe1 (3.29 Å), 0.33 eV higher; Ca–Fe1 (3.12 Å), 0.45 eV higher; Ca–Fe1 (3.03 Å), 0.60 eV higher."]}, "run_times": {"this_property": ["Choice of a supercell: 1 s on 16 vCPUs (Intel Xeon).", "The learned potential PET-OMat, relaxations of a supercell with an antisite pair (144 atoms, 8 defect positions): 1.9 min on 16 vCPUs (AMD EPYC).", "r²SCAN+U relaxation in a fixed cell, 9 runs (144 atoms, 4 k-points, spin-polarised): from 96 s (5 steps) to 6.9 min (7 steps) on 16 vCPUs (AMD EPYC), summing to 25 min.", "r²SCAN+U single point, 12 runs (spin-polarised): from 8 s (36 atoms, 16 k-points) to 5.2 min (144 atoms, 12 k-points) on 16 vCPUs, summing to 20 min.", "Together these used 12 vCPU-hours.", "Its runs, timed or not, include those on the perfect crystal."]}}